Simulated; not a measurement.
{"formula": "Na2MgPb", "space_group": "P6_3/mmc", "property": "phonon spectrum", "method": {"name": "harmonic phonons by finite displacements in r²SCAN", "program": "The DFT code for the forces and phonopy 4.13 for the interpolation, with our own scripts for the force constants and sums", "known_error": "In our tests on crystals that r²SCAN makes metals without moments, the entropy at 298 K was typically 2% from the measured one and at worst 13% too low (13 crystals), the highest optical frequency at Γ, without any longitudinal shift, typically 4% and at worst 14% (14), and the zone's boundary wasn't tested."}, "notes": ["The force constants are from frozen waves at 8 distinct wavevectors, on a superlattice that is at least 17 Å across. The softest waves were calculated again with more k-points.", "The electrons are smeared by 0.15 eV, which weakens any anomaly that comes from the Fermi surface.", "The sums over the modes are given whether or not the crystal survives to each temperature, and leave out anharmonicity, thermal expansion and the electrons' part.", "The k-points can move a metal's low modes far: in our tests a denser mesh raised one by half in one metal, and made a large imaginary one real in another.", "An instability that the Fermi surface causes between the calculated wavevectors could be missed, as could a weak one to a uniform strain.", "The Debye temperature is that of a Debye spectrum with the same mean frequency, and can lie far from the usual one, which rests on the sound waves.", "The dispersion's lines are in the reciprocal axes of the conventional cell, and run from Γ up to the wave that doubles the primitive cell. A point with * is interpolated, which is least sure for the lowest branches, and can make a real mode imaginary.", "The vibrations are calculated without spin–orbit coupling, which can shift them with such heavy atoms."], "caution": "Some of these results are doubtful; see the notes after them.", "values": {"has_imaginary_modes": false, "highest_frequency_cm-1": 244, "optical_frequencies_at_gamma_cm-1": [38, 38, 57, 88, 98, 106, 106, 112, 112, 130, 145, 145, 146, 147, 147, 167, 167, 222, 222, 225, 225], "frequencies_at_zone_boundary_cm-1": {"A": [27, 27, 27, 27, 44, 44, 93, 93, 109, 109, 109, 109, 143, 143, 146, 146, 146, 146, 169, 169, 225, 225, 225, 225], "M": [44, 51, 55, 56, 71, 75, 80, 81, 86, 97, 103, 126, 127, 131, 140, 152, 154, 160, 167, 169, 219, 222, 242, 244], "L": [48, 48, 56, 56, 77, 77, 81, 81, 91, 91, 101, 101, 140, 140, 147, 147, 156, 156, 166, 166, 220, 220, 244, 244]}, "dispersion_cm-1": {"(ζ, 0, 0)": {"ζ = 0": [0, 0, 0, 38, 38, 57, 88, 98, 106, 106, 112, 112, 130, 145, 145, 146, 147, 147, 167, 167, 223, 223, 225, 225], "ζ = 1/8*": [16, 22, 35, 43, 47, 56, 78, 101, 105, 109, 112, 116, 125, 140, 144, 144, 148, 152, 166, 167, 222, 224, 226, 226], "ζ = 1/4*": [29, 40, 51, 53, 63, 64, 69, 101, 102, 102, 108, 113, 131, 137, 142, 143, 151, 160, 161, 167, 221, 224, 229, 231], "ζ = 3/8*": [39, 51, 52, 54, 66, 77, 78, 88, 91, 99, 103, 120, 127, 136, 141, 153, 154, 154, 166, 168, 220, 222, 238, 239], "ζ = 1/2": [44, 51, 55, 56, 71, 75, 80, 81, 86, 97, 103, 126, 127, 131, 140, 152, 154, 160, 167, 169, 219, 222, 242, 244]}, "(ζ, ζ, 0)": {"ζ = 0": [0, 0, 0, 38, 38, 57, 88, 98, 106, 106, 112, 112, 130, 145, 145, 146, 147, 147, 167, 167, 223, 223, 225, 225], "ζ = 1/6": [33, 48, 53, 55, 67, 68, 71, 83, 100, 106, 112, 124, 125, 125, 142, 146, 158, 160, 162, 162, 220, 223, 230, 234], "ζ = 1/4*": [42, 51, 60, 62, 63, 75, 78, 78, 98, 102, 106, 113, 115, 139, 144, 150, 155, 157, 158, 172, 218, 223, 234, 235], "ζ = 1/3": [47, 47, 51, 66, 66, 73, 80, 94, 101, 101, 102, 104, 104, 147, 147, 152, 152, 152, 154, 176, 219, 219, 233, 233], "ζ = 1/2": [44, 51, 55, 56, 71, 75, 80, 81, 86, 97, 103, 126, 127, 131, 140, 152, 154, 160, 167, 169, 219, 222, 242, 244]}, "(0, 0, ζ)": {"ζ = 0": [0, 0, 0, 38, 38, 57, 88, 98, 106, 106, 112, 112, 130, 145, 145, 146, 147, 147, 167, 167, 223, 223, 225, 225], "ζ = 1/8*": [7, 7, 13, 37, 37, 57, 88, 98, 106, 106, 112, 112, 131, 145, 145, 146, 147, 147, 168, 168, 223, 223, 225, 225], "ζ = 1/4*": [15, 15, 25, 35, 35, 55, 89, 97, 107, 107, 111, 111, 135, 145, 145, 146, 146, 146, 168, 168, 223, 223, 225, 225], "ζ = 3/8*": [21, 21, 32, 32, 35, 50, 90, 95, 108, 108, 111, 111, 139, 145, 145, 145, 146, 146, 169, 169, 224, 224, 225, 225], "ζ = 1/2": [27, 27, 27, 27, 44, 44, 93, 93, 109, 109, 109, 109, 143, 143, 146, 146, 146, 146, 169, 169, 225, 225, 225, 225]}}, "density_of_states": {"bin_width_cm-1": 20, "percent_of_modes": [0, 3, 14, 12, 9, 12, 8, 17, 9, 0, 1, 14, 1]}, "mean_frequency_cm-1": 126, "mean_frequency_by_element_cm-1": {"Na": 129, "Mg": 179, "Pb": 64}, "debye_temperature_of_the_mean_frequency_K": 241, "widest_gap_cm-1": 42, "branch_groups": [{"branches": 20, "range_cm-1": [0, 176], "kinetic_energy_percent": {"Na": 58, "Pb": 29, "Mg": 13}}, {"branches": 4, "range_cm-1": [218, 244], "kinetic_energy_percent": {"Mg": 86, "Na": 10}}], "zero_point_energy_meV_per_atom": 23.3, "vibrational_free_energy_meV_per_atom": {"50 K": 22, "100 K": 16, "200 K": -10, "298 K": -47, "600 K": -206, "1000 K": -476}, "vibrational_entropy_J_per_K_mol_atoms": {"50 K": 6.6, "100 K": 17.0, "200 K": 31.7, "298 K": 41.1, "600 K": 58.2, "1000 K": 70.9}, "isochoric_heat_capacity_J_per_K_mol_atoms": {"50 K": 10.9, "100 K": 18.8, "200 K": 23.0, "298 K": 24.0, "600 K": 24.7, "1000 K": 24.9}, "isochoric_specific_heat_at_298_K_J_per_g_K": 0.347, "mean_on_site_force_constant_N_per_m": {"Na": 24, "Mg": 52, "Pb": 63}, "rms_displacement_along_one_axis_at_298_K_Å": {"Na": 0.167, "Mg": 0.144, "Pb": 0.116}, "rms_displacement_along_one_axis_at_0_K_Å": {"Na": 0.079, "Mg": 0.069, "Pb": 0.039}, "rms_displacement_by_axis_at_298_K_Å": {"Na": {"c": 0.157, "perpendicular to c": 0.172}, "Mg": {"c": 0.186, "perpendicular to c": 0.118}, "Pb": {"c": 0.135, "perpendicular to c": 0.105}}}, "structure": {"cell": {"a": 5.094, "c": 10.13}, "sites": [["Na", "4f", "1/3", "2/3", 0.5803], ["Mg", "2b", 0, 0, 0.25], ["Pb", "2c", "1/3", "2/3", 0.25]], "relaxed_in": "r²SCAN", "starting_structure": "a measured one from the Crystallography Open Database"}, "ground_state": {"method": "r²SCAN", "program": "dft", "energy_above_hull_meV_per_atom": 0, "magnetic_order": "none"}, "notes_on_the_results": {"notes": ["The zone's boundary is listed only where a wave doubles the cell. The softest mode there has 80% of its kinetic energy on Pb and 11% on Na, and moves the atoms mostly perpendicular to c.", "It's calculated as a metal, without LO–TO splitting, so if the real crystal has a gap, the top of each band of modes may be too low.", "The remaining notes are on the crystal's structure and ground state.", "An estimate puts this formula's other structure higher. It rests on a stored DFT result in the DFT code's r²SCAN+rVV10, shifted by a fit to the scale of the DFT code's r²SCAN. Only the shift depends on a structure that a learned potential relaxed.", "The ground state's bands, in r²SCAN, touch or overlap only slightly, and that functional can close a real gap."]}, "run_times": {"this_property": ["r²SCAN single point (8 atoms, 648 k-points): 28 s on 4 vCPUs (Intel Xeon).", "r²SCAN single point, 32 runs: from 18 s (8 atoms, 1,536 k-points) to 7.8 min (48 atoms, 108 k-points) on 16 vCPUs, summing to 84 min.", "phonopy, phonon spectrum and thermal properties from given force constants (8 atoms): 2 s on 4 vCPUs (Intel Xeon).", "phonopy, phonon density of states from given force constants (8 atoms): 1 s on 4 vCPUs (Intel Xeon).", "phonopy, phonon dispersion from given force constants (8 atoms): 1 s on 4 vCPUs (Intel Xeon).", "Together these used 22 vCPU-hours."]}}